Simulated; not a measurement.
{"formula": "Fe2Cr3O12", "space_group": "P2_1/c", "property": "refractive index and optical absorption", "method": {"name": "r²SCAN+U by independent particles, moved to HSE06's gap, without excitons, local fields, phonons or spin–orbit coupling", "program": "dft", "known_error": "We have no test on magnets, and in our tests on 54 other crystals with direct gaps over 1.2 eV, it missed the refractive index measured below the gap by 3% on average."}, "notes": ["In a magnet one shift for all transitions is crude, and those within an ion's own shell, which colour many such crystals, are missing.", "The onsets share the error of HSE06's gap. In our tests on 44 magnetic insulators of 3d metals, HSE06 missed the measured gap, mostly an edge of absorption, by 0.7 eV on average, and was usually too wide.", "Coordinates of k are in the reciprocal axes of the conventional cell.", "The remaining notes are on the crystal's structure and ground state.", "In our tests on oxides, the gap in r²SCAN with a U missed measured ones by 0.5 eV on average, and was about as often too wide as too narrow.", "r²SCAN+U can choose the wrong magnetic order, or give one to a crystal that really has none."], "values": {"refractive_index_at_long_wavelengths": 2.23, "electronic_permittivity": 4.97, "refractive_index_at_589_nm": 2.39, "refractive_index_at_589_nm_by_polarisation": {"at 22° from c": 2.37, "along b": 2.4, "at 13° from a": 2.4}, "birefringence_at_long_wavelengths": 0.027, "birefringence_at_589_nm": 0.037, "abbe_number": 9.3, "onset_of_direct_absorption_at_1_per_μm_eV": 3.27, "onset_above_band_gap_eV": 0.04, "onset_of_direct_absorption_at_10_per_μm_eV": 3.41, "direct_absorption_at_589_nm_per_μm": 0, "efficiency_of_an_ideal_solar_cell_0.5_μm_thick_by_direct_absorption_percent": 2.4}, "structure": {"cell": {"a": 8.81, "b": 9.024, "c": 15.016, "beta": 125.14}, "sites": [["Fe", "4e", 0.1286, 0.0347, 0.3795], ["Fe", "4e", 0.3705, 0.0316, 0.1179], ["Cr", "4e", 0.0377, 0.6171, 0.6434], ["Cr", "4e", 0.2512, 0.121, 0.6481], ["Cr", "4e", 0.4589, 0.7493, 0.9902], ["O", "4e", 0.0297, 0.7154, 0.1824], ["O", "4e", 0.0978, 0.0018, 0.2407], ["O", "4e", 0.1003, 0.0802, 0.6746], ["O", "4e", 0.1653, 0.0786, 0.5219], ["O", "4e", 0.1895, 0.6093, 0.613], ["O", "4e", 0.1702, 0.0762, 0.963], ["O", "4e", 0.2664, 0.6556, 0.9375], ["O", "4e", 0.2919, 0.2, 0.1669], ["O", "4e", 0.3627, 0.1392, 0.4353], ["O", "4e", 0.4427, 0.0258, 0.7297], ["O", "4e", 0.4664, 0.6798, 0.3922], ["O", "4e", 0.4684, 0.6191, 0.5683]], "relaxed_in": "r²SCAN+U (U = 2.5 eV on Fe and 1 eV on Cr)", "starting_structure": "a calculated one from the Materials Project"}, "ground_state": {"method": "r²SCAN+U", "program": "dft", "energy_above_hull_meV_per_atom": 0, "magnetic_order": "antiferromagnetic"}, "notes_on_the_results": {"notes": ["Every transition is moved up by 0.95 eV, which makes the least direct gap 3.26 eV, as in HSE06. The band gap in HSE06 is 3.22 eV, and without phonons nothing is absorbed between the two.", "The transition across r²SCAN+U's least direct gap, at a point near k = (0.5, 0.33, 0), is weak: its Kane energy 2|p|²/m is 0.01 eV, as a mean over polarisations. The first transition at that point whose mean Kane energy is 1 eV or more lies 0.61 eV higher.", "The polarisations' onsets lie close together: their spread, from where one reaches 1 per μm to where all do, is 0.03 eV.", "Up to 10 eV, the mean ε₂, smoothed by 0.1 eV, has peaks of 7.8 at 4.1 eV and 5.7 at 6.2 eV."]}, "run_times": {"this_property": ["HSE06 single point with band energies (68 atoms, 4 k-points, bands at 6 k-points, spin-polarised): 3.0 min on 32 vCPUs (Intel Xeon).", "r²SCAN+U single point with independent-particle optics (68 atoms, 48 k-points, 24-point k-mesh for the optics, 598 bands, k·p interpolation between the k-points, spin-polarised): 13 min on 16 vCPUs (Intel Xeon).", "r²SCAN+U single point with independent-particle optics (68 atoms, 48 k-points, 1 k-point for the optics, 196 empty bands, spin-polarised): 9.5 min on 16 vCPUs (AMD EPYC).", "Together these used 7.6 vCPU-hours."]}}